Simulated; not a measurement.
{"formula": "Sr2P6O17", "space_group": "P2_1", "property": "point defect", "of": {"defect": "O vacancy", "site": ["O", "2a", 0.4564, 0.5155, 0.5623]}, "method": {"name": "DD-RSH-CAM supercell at one k-point, with the atoms held where r²SCAN left them after a search in PBEsol, and corrected for its size", "program": "VASP 6.6.1, with our DFT code for the band gap and the permittivities, and pydefect 0.10.1 for the correction", "known_error": "Seven anion vacancies' levels were 0.2 eV from measured ones on average."}, "notes": ["The exact exchange is cut off at 6.8 Å, the radius of a sphere of the supercell's volume, but the nearest images lie only 8.7 Å apart. A bond's or an ion's electrons spread over an Å or two, so they partly exchange with their own copies, which lowers the valence band, and can put a level in DD-RSH-CAM too high in the gap by perhaps 0.2 eV.", "The remaining notes are on the crystal's structure and ground state.", "The gap in r²SCAN is typically 20 to 30% too narrow, by our tests."], "caution": "Some of these results are doubtful; see the notes after them.", "values": {"stable_charges": null, "transition_levels": null}, "structure": {"cell": {"a": 7.189, "b": 13.318, "c": 7.204, "beta": 105.33}, "sites": [["Sr", "2a", 0.19, 0, 0.3784], ["Sr", "2a", 0.2155, 0.7143, 0.6716], ["P", "2a", 0.0134, 0.7799, 0.1016], ["P", "2a", 0.2425, 0.4595, 0.0228], ["P", "2a", 0.2592, 0.4911, 0.4466], ["P", "2a", 0.318, 0.2695, 0.4985], ["P", "2a", 0.3243, 0.9666, 0.8817], ["P", "2a", 0.34, 0.1811, 0.8839], ["O", "2a", 0.079, 0.8212, 0.3], ["O", "2a", 0.0946, 0.552, 0.4727], ["O", "2a", 0.1238, 0.1846, 0.8908], ["O", "2a", 0.1443, 0.5239, 0.8617], ["O", "2a", 0.1464, 0.7505, 0.9882], ["O", "2a", 0.1521, 0.3537, 0.031], ["O", "2a", 0.1693, 0.1924, 0.4134], ["O", "2a", 0.2064, 0.3754, 0.4618], ["O", "2a", 0.2269, 0.979, 0.0359], ["O", "2a", 0.2553, 0.5065, 0.2223], ["O", "2a", 0.2469, 0.9033, 0.7091], ["O", "2a", 0.3517, 0.076, 0.7856], ["O", "2a", 0.3634, 0.2614, 0.7338], ["O", "2a", 0.4564, 0.5155, 0.5623], ["O", "2a", 0.455, 0.435, 0.0198], ["O", "2a", 0.479, 0.1921, 0.0709], ["O", "2a", 0.4942, 0.7748, 0.5459]], "relaxed_in": "r²SCAN", "starting_structure": "a measured one from the Crystallography Open Database"}, "ground_state": {"method": "r²SCAN", "program": "our DFT code", "energy_above_hull_meV_per_atom": 0, "magnetic_order": "none"}, "notes_on_the_results": {"notes": ["Charges from +2 to 0 were calculated, in a supercell of 100 atoms whose images lie 8.7 Å apart. There, at one mean-value k-point, away from Γ, VASP relaxed eight defect structures with PBEsol, and then, with r²SCAN, the best at each charge that the defect held. A relaxation stops, often at its first step in the second functional, once it is predicted to gain under 4 meV more in the first or 8 meV in the second, and that gain is counted. One that runs out of steps may have up to 50 meV left. The size correction (after Kumagai and Oba) uses a static permittivity of 5.6 to 7.1 by axis. Of two sites it is on the one that is lowest at a charge of +2, by 3.72 eV in PBEsol. Its other charges were started only there, and on another site its levels may differ. Of the 17 sites that O has, only three were calculated.", "VASP then ran DD-RSH-CAM on three of the defect's structures and on the perfect cell, with the atoms held. Those are the states that were stable in r²SCAN or might become so, and the hybrid hasn't tested any other charge. The valence-band top is the perfect cell's highest level, moved by r²SCAN's step from its k-point to the true top, and the gap of 10.4 eV is DD-RSH-CAM's by our DFT code. DD-RSH-CAM's share of exact exchange falls from 100% at short range to 40% at long range, which is the inverse of the crystal's electronic permittivity, and is half way between at 0.3 Å.", "Its levels in DD-RSH-CAM aren't settled, since the exact exchange reaches too far for a supercell of this shape.", "Counting from the valence-band top, the study from r²SCAN's energies, in HSE06's gap of 7.5 eV, has (+2/0) at 2.61 eV. That puts (+2/0) 4.88 eV below HSE06's conduction-band bottom.", "These further numbers aren't settled. By DD-RSH-CAM's own states, at +2, +1 and 0, (+2/0) lies 4.78 eV above the valence-band top."]}, "run_times": {"this_property": ["Our DFT code, r²SCAN DFPT permittivity and Born charges with their ground state (50 atoms, 20 k-points, further k-points of its own for the field's response): 73 s on 16 vCPUs (Intel Xeon).", "Our DFT code, RPA@r²SCAN dielectric matrix at one q-point with its ground state (50 atoms, 2 k-points, 2,775 empty bands, 100 eV screening cutoff): 2.5 min on 16 vCPUs (AMD EPYC).", "Our DFT code, DD-RSH-CAM single point (50 atoms, 12 k-points): 6.5 min on 32 vCPUs (Intel Xeon).", "Our DFT code, DD-RSH-CAM's screened stand-in single point with band energies (50 atoms, 12 k-points, bands at 1 k-point): 5.1 min on 32 vCPUs (Intel Xeon).", "Our DFT code, r²SCAN single point (50 atoms, 20 k-points): 15 s on 16 vCPUs (AMD EPYC).", "Our DFT code, HSE06 single point with band energies (50 atoms, 12 k-points, bands at 1 k-point): 4.1 min on 32 vCPUs (AMD EPYC).", "Our DFT code, r²SCAN single point with band energies (50 atoms, 32 k-points, bands at 4 k-points): 25 s on 16 vCPUs (AMD EPYC).", "Our DFT code, r²SCAN DFPT Γ-point phonons, permittivity and Born charges with their ground state (50 atoms, 20 k-points, further k-points of its own for the field's response): 7.2 min on 16 vCPUs (AMD EPYC).", "pydefect, finite-size charge corrections, 10 runs: 2 to 3 s each on 4 vCPUs, summing to 24 s.", "Its runs, timed or not, include those on the perfect crystal, and the semilocal search for the defect's structures."]}}